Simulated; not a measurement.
{"formula": "KPdNpSe3", "space_group": "Cmcm", "property": "band gap", "method": {"name": "HSE06, without phonons or spin–orbit coupling", "program": "dft", "known_error": "In our tests HSE06 left no gap in two magnets that are measured to have one of about 1 eV or more."}, "notes": ["The calculation keeps the crystal's symmetry, so it could miss a gap that needs orbitals or charges to order, or atoms to pair.", "Spin–orbit coupling, which is left out, can open a gap in a partly filled 4d or 5d shell.", "The remaining notes are on the crystal's structure and ground state.", "A partly filled 5f shell has several states in r²SCAN, and a calculation can end in one that is up to 0.1 eV per atom above the lowest, with another gap and another ranking of the magnetic orders.", "The ground state's moments on neptunium are the spins alone, without the orbital moments that spin–orbit coupling brings. The real moments on neptunium, and their order, may be quite different, or they may vanish.", "r²SCAN puts the filled 5f levels of neptunium too high and the empty ones too low, which can close a gap.", "r²SCAN+rVV10 can give a metal moments that are too large, or that the real one lacks, and can choose the wrong order."], "caution": "The crystal's structure or ground state is in some doubt; see the notes after the results.", "values": {"band_gap_eV": 0.0}, "structure": {"cell": {"a": 4.051, "b": 14.422, "c": 10.603}, "sites": [["K", "4c", 0, 0.2526, 0.25], ["Pd", "4c", 0, 0.5367, 0.25], ["Np", "4a", 0, 0, 0], ["Se", "4c", 0, 0.933, 0.25], ["Se", "8f", 0, 0.3665, 0.5516]], "relaxed_in": "r²SCAN+rVV10", "starting_structure": "a calculated one from the Alexandria database"}, "ground_state": {"method": "r²SCAN+rVV10", "program": "dft", "energy_above_hull_meV_per_atom": 57, "band_gap_eV": 0.0, "band_gap_with_spin_orbit_eV": 0.0, "magnetic_order": "antiferromagnetic", "kind_of_order_is_decided_in_this_method": false}, "notes_on_the_results": {"notes": ["The remaining notes are on the crystal's structure and ground state.", "The magnetic order is undecided, since the lowest states are too close to rank with confidence.", "Spin–orbit coupling takes the ground state's density of states at the Fermi level from 0.42 to 0.55 per eV per atom."]}, "run_times": {"this_property": ["HSE06 single point with band energies, 2 runs (24 atoms, 24 k-points, bands at 9 k-points, spin-polarised): 42 to 67 min each on 32 vCPUs (Intel Xeon).", "PBEsol+U single point, 3 runs (24 atoms, 6 k-points, spin-polarised): 40 s to 2.3 min each on 4 vCPUs (Intel Xeon), summing to 4.2 min.", "PBEsol+U search for the lowest filling of the orbitals (24 atoms, 6 k-points, spin-polarised, light settings): 2.5 min on 4 vCPUs (Intel Xeon).", "Together these used 58 vCPU-hours."]}}